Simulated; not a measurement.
{"formula": "YbAuSi", "space_group": "Imm2", "property": "orbital make-up of the electronic states", "method": {"name": "r²SCAN, with Löwdin's projections of the states", "program": "our DFT code", "known_error": "In our tests on 61 crystals, our DFT code and VASP agreed within 0.05 eV on a centre and 1 point on a share nine times in ten, but another choice of orbitals often changes a share by 10 to 60% of itself, and typically moves a centre by 0.1 eV, or by 0.3 for an early metal's d and 0.7 for a metal's p."}, "notes": ["Our DFT code projects the states on free atoms' orbitals, made orthogonal by Löwdin's method, and our own script averages over energy, so counts and shares are approximate.", "A shell's centre is the mean energy of the middle 80% of its filled states, over all its element's atoms, and its marks are the means around their 10% and 90% points. Its count includes its share of the bonds, so a formally empty shell has one too.", "Energies are from the Fermi level, and states are counted down to −12 eV, or −17 for Yb 5d and Si 3p. A shell may have gaps between its marks, so its centre is a mean and needn't be a level. Weight in a distant band can pull a mark far out, and the centre too.", "Densities of states are of both spins, and are converged to about 5%, except beside narrow peaks and in dips. Those at the Fermi level are averaged over about 0.1 eV, so beside a steep edge they take in its tail.", "The rest of the states lies in shells that aren't named, such as most elements' outer s, or in no orbital, as between the atoms. Most metals' empty p shells aren't projected on, so their neighbours' counts and shares take in part of that weight.", "The d shell of Yb is wide enough to take in part of the neighbours' states, so its weight in the filled states and at the Fermi level can be too high.", "These states are calculated without spin–orbit coupling, which would split Au 5d and Yb 4f.", "The remaining notes are on the crystal's structure and ground state.", "r²SCAN binds trivalent Yb too weakly, by about 0.6 eV for each Yb atom beyond its usual error, and divalent YbCl₂ by 0.4, in our tests against measurement. It also puts Yb's filled 4f levels too high, which narrows the gap of a compound of divalent Yb or closes it."], "caution": "The crystal's structure or ground state is in some doubt; see the notes after the results.", "values": {"filled_shells": {"Yb 5d": {"electrons_per_atom": 2.0, "centre_eV": -4.16, "lower_mark_eV": -9.3, "upper_mark_eV": -0.6}, "Yb 4f": {"electrons_per_atom": 13.7, "centre_eV": -0.38, "lower_mark_eV": -0.5, "upper_mark_eV": -0.3}, "Au 5d": {"electrons_per_atom": 9.5, "centre_eV": -5.69, "lower_mark_eV": -6.6, "upper_mark_eV": -4.1}, "Si 3p": {"electrons_per_atom": 2.9, "centre_eV": -3.67, "lower_mark_eV": -6.9, "upper_mark_eV": -1.2}}, "states_at_the_fermi_level_per_eV_per_atom": 0.52, "mean_states_per_eV_per_atom_in_ranges_from_the_fermi_level": {"−1.5 to 0 eV": 3.27, "−0.3 to 0 eV": 1.8, "0 to 0.3 eV": 0.6, "0 to 1.5 eV": 0.43}, "shares_at_the_fermi_level_percent": {"Yb 4f": 42, "Yb 5d": 28, "Si 3p": 12, "Au 5d": 4, "the rest": 14}, "states_at_the_fermi_level_per_eV_per_atom_of_its_element": {"Yb 5d": 0.45, "Yb 4f": 0.66, "Au 5d": 0.055, "Si 3p": 0.19}}, "structure": {"cell": {"a": 4.4, "b": 7.039, "c": 7.563}, "sites": [["Yb", "2a", 0, 0, 0], ["Yb", "2b", 0, 0.5, 0.07], ["Au", "4d", 0, 0.2231, 0.3706], ["Si", "4d", 0, 0.3165, 0.7014]], "relaxed_in": "r²SCAN", "starting_structure": "a measured one from the Crystallography Open Database"}, "ground_state": {"method": "r²SCAN", "program": "our DFT code", "energy_above_hull_meV_per_atom": 0, "magnetic_order": "none"}, "notes_on_the_results": {"notes": ["Within 1.5 eV of the Fermi level the density of states, per eV and atom and averaged over about 0.1 eV, is highest (19.15) at −0.40 eV. It stays above half of that from −0.47 to −0.28 eV. Within 1.5 eV of the Fermi level it is lowest (0.11) at +0.65 eV.", "The remaining notes are on the crystal's structure and ground state.", "Spin–orbit coupling takes the ground state's density of states at the Fermi level from 0.52 to 1.14 per eV per atom. So large a change may come from a sharp peak, and is then unreliable."]}, "run_times": {"this_property": ["Our DFT code, r²SCAN single point with density of states (6 atoms, 9×9×9 k-mesh, 17×17×17 k-mesh for the density of states): 65 s on 16 vCPUs (AMD EPYC)."]}}